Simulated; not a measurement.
{"formula": "Rb2Tl3InBr6", "space_group": "C2/m", "property": "orbital make-up of the electronic states", "method": {"name": "r²SCAN+rVV10, with Löwdin's projections of the states", "program": "our DFT code", "known_error": "In our tests on 61 crystals, our DFT code and VASP agreed within 0.05 eV on a centre and 1 point on a share nine times in ten, but another choice of orbitals often changes a share by 10 to 60% of itself, and typically moves a centre by 0.1 eV, or by 0.3 for an early metal's d and 0.7 for a metal's p."}, "notes": ["Our DFT code projects the states on free atoms' orbitals, made orthogonal by Löwdin's method, and our own script averages over energy, so counts and shares are approximate.", "A shell's centre is the mean energy of the middle 80% of its filled states, over all its element's atoms, and its marks are the means around their 10% and 90% points. Its count includes its share of the bonds, so a formally empty shell has one too.", "Energies are from the valence-band top, and states are counted down to −17 eV. A shell may have gaps between its marks, so its centre is a mean and needn't be a level. Weight in a distant band can pull a mark far out, and the centre too.", "The shares of the highest filled and the lowest empty state are means over any states that are degenerate with them. Those within 0.3 eV can differ, since a flatter band nearby can outweigh that state.", "The rest of the states lies in shells that aren't named, such as most elements' outer s, or in no orbital, as between the atoms. Most metals' empty p shells aren't projected on, so their neighbours' counts and shares take in part of that weight.", "These states are calculated without spin–orbit coupling, which would split Br 4p, In 5p, Rb 4p and Tl 6p.", "The remaining notes are on the crystal's structure and ground state.", "Without spin–orbit coupling, the gap in r²SCAN+rVV10 of a halide of Tl or Pb is typically about 10% too narrow.", "With spin–orbit coupling a gap in r²SCAN+rVV10 is usually too narrow, so it needn't be nearer the real one than the gap without."], "values": {"filled_shells": {"Rb 4p": {"electrons_per_atom": 6.0, "centre_eV": -10.32, "lower_mark_eV": -10.4, "upper_mark_eV": -10.3}, "Tl 6s": {"electrons_per_atom": 2.0, "centre_eV": -4.14, "lower_mark_eV": -5.1, "upper_mark_eV": -1.1}, "Tl 6p": {"electrons_per_atom": 0.8, "centre_eV": null, "lower_mark_eV": null, "upper_mark_eV": -2.0}, "In 5s": {"electrons_per_atom": 1.9, "centre_eV": -2.49, "lower_mark_eV": -4.2, "upper_mark_eV": -0.3}, "In 5p": {"electrons_per_atom": 0.8, "centre_eV": null, "lower_mark_eV": null, "upper_mark_eV": -1.7}, "Br 4p": {"electrons_per_atom": 5.5, "centre_eV": -2.19, "lower_mark_eV": -3.5, "upper_mark_eV": -1.2}}, "shares_within_0.3_eV_of_the_valence_band_top_percent": {"Br 4p": 52, "In 5s": 36, "Tl 6s": 7, "Tl 6p": 3, "the rest": 2}, "shares_within_0.3_eV_of_the_conduction_band_bottom_percent": {"Tl 6p": 46, "In 5p": 36, "Br 4p": 4, "the rest": 13}, "shares_of_the_highest_filled_state_percent": {"Br 4p": 54, "In 5s": 35, "Tl 6s": 9, "Tl 6p": 1, "the rest": 1}, "shares_of_the_lowest_empty_state_percent": {"Tl 6p": 44, "In 5p": 40, "Br 4p": 3, "the rest": 14}}, "structure": {"cell": {"a": 20.576, "b": 4.722, "c": 9.442, "beta": 103.38}, "sites": [["Rb", "4i", 0.3349, 0, 0.1698], ["Tl", "2a", 0, 0, 0], ["Tl", "4i", 0.3322, 0, 0.6663], ["In", "2c", 0, 0, 0.5], ["Br", "4i", 0.1644, 0, 0.5763], ["Br", "4i", 0.1653, 0, 0.0861], ["Br", "4i", 0.4971, 0, 0.7469]], "relaxed_in": "r²SCAN+rVV10", "starting_structure": "a calculated one from the Alexandria database"}, "ground_state": {"method": "r²SCAN+rVV10", "program": "our DFT code", "energy_above_hull_meV_per_atom": 38, "magnetic_order": "none"}, "notes_on_the_results": {"notes": ["Part of Tl 6p lies far down, among the s bands, which pull its lower mark down to −14.5 eV, and can pull its centre too, which comes out at −4.30 eV, so neither is given as a value.", "Part of In 5p lies far down, among the s bands, which pull its lower mark down to −14.5 eV, and can pull its centre too, which comes out at −4.04 eV, so neither is given as a value.", "The highest energy at which Rb 4p holds most of the states is −10.23 eV, and the next band begins 5.05 eV above that."]}, "run_times": {"this_property": ["Our DFT code, r²SCAN+rVV10 single point with density of states (12 atoms, 108 k-points, 864-point k-mesh for the density of states): 39 s on 16 vCPUs (AMD EPYC)."]}}